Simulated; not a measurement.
{"formula": "Cs2NaFeF6", "space_group": "R-3m", "property": "relaxed structure and formation energy", "method": {"name": "r²SCAN+U (U = 2.5 eV on Fe)", "program": "dft", "known_error": "On oxides and halides with a U in our tests, it missed measured formation enthalpies by 0.03 eV per atom and volumes by 1% on average. Its competing phases and elements may have used one too. Put on one zero, their energies agreed within 0.13 meV per atom in nine of ten, but about one magnetic run in fifty ended in another state."}, "notes": ["A learned potential took the relaxation's first steps, and DFT finished it. No distortion of lower symmetry was looked for, except any that an order of spins or orbitals brings, so the crystal may be unstable against one.", "The hull is built from a list of measured and predicted phases of these elements, in the same method. Most of those were relaxed by a learned potential and then loosely by DFT, which in a few left the potential's cell as it was.", "The energies of the metals with a U, and of O₂, F₂ and Cl₂, each have a shift that is fitted to measured formation enthalpies.", "In our tests on fluorides of Cr and Co, the method favoured the metal's higher valence by about 0.2 eV per metal atom, which bears on the energy above the hull.", "A label such as Cs1 counts that element's sites, in the structure's order.", "The formation energy is relative to bcc Cs, bcc Na, Fe's fitted energy and F₂'s fitted energy.", "In our tests on five chlorides and bromides, the gap in r²SCAN with a U was up to 1.5 eV too narrow. We have tested no fluoride, whose gap may be several eV too narrow.", "r²SCAN+U can choose the wrong magnetic order, or give one to a crystal that really has none."], "caution": "Some of these results are doubtful; see the notes after them.", "structure": {"cell": {"a": 6.259, "c": 30.426}, "sites": [["Cs", "6c", 0, 0, 0.1277], ["Cs", "6c", 0, 0, 0.2823], ["Na", "6c", 0, 0, 0.4034], ["Fe", "3a", 0, 0, 0], ["Fe", "3b", 0, 0, 0.5], ["F", "18h", 0.1433, 0.8567, 0.4614], ["F", "18h", 0.1483, 0.8517, 0.0365]], "relaxed_in": "r²SCAN+U (U = 2.5 eV on Fe)", "before_relaxation": {"source": "a measured one from the Crystallography Open Database", "space_group": "R-3m", "cell": {"a": 6.267, "c": 30.48}, "sites": [["Cs", "6c", 0, 0, 0.1278], ["Cs", "6c", 0, 0, 0.2813], ["Na", "6c", 0, 0, 0.4024], ["Fe", "3a", 0, 0, 0], ["Fe", "3b", 0, 0, 0.5], ["F", "18h", 0.1412, 0.8588, 0.462], ["F", "18h", 0.1465, 0.8535, 0.0359]]}}, "values": {"formation_energy_eV_per_atom": -2.959, "energy_above_hull_meV_per_atom": 0, "band_gap_eV": 3.87, "gap_is_direct": true, "least_direct_gap_eV": 3.87, "density_g_per_cm3": 4.43, "volume_Å3_per_atom": 17.2, "magnetic_order": "ferrimagnetic", "kind_of_order_is_decided_in_this_method": false, "net_moment_μB_per_formula_unit": 0.0, "dimensions_of_bonding": 3, "is_polar": false, "nearest_neighbours_Å": {"Fe–F": 1.95, "Na–F": 2.25, "Cs–F": 3.12}, "neighbours": {"Cs1": "12 F (3 at 3.13, 6 at 3.14 and 3 at 3.21 Å) [CsF₁₂ anticuboctahedron]", "Cs2": "12 F (3 at 3.12, 6 at 3.17 and 3 at 3.33 Å) [CsF₁₂ cuboctahedron]", "Na": "6 F (3 at 2.25 and 3 at 2.35 Å) [NaF₆ octahedron, angles 70 to 101°]", "Fe1 and Fe2": "6 F at 1.95 Å [FeF₆ octahedron]", "F1 and F2": "1 Fe at 1.95 Å, 1 Na at 2.25 to 2.35 Å and 4 Cs at 3.12 to 3.33 Å"}, "shortest_distances_of_other_pairs_Å": {"Na–Fe": 2.94, "Cs–Na": 3.66, "Cs–Fe": 3.8}, "lowest_mixture_of_other_formulas": [{"formula": "Cs2FeF5", "space_group": "Pnma", "share_of_atoms": 0.8, "formation_energy_eV_per_atom": -2.917, "structure_is_from": "the Materials Project"}, {"formula": "NaF", "space_group": "Fm-3m", "share_of_atoms": 0.2, "formation_energy_eV_per_atom": -2.962, "structure_is_from": "the Materials Project"}], "energy_above_that_mixture_meV_per_atom": -33}, "measured": ["Measured at an unlisted temperature: a = 6.267 Å and c = 30.480 Å (Babel and Haegele, Journal of Solid State Chemistry 18, 39, 1976; COD 1529580). The relaxed volume is 0.4% smaller. In the measured cell, the relaxed fractional coordinates put every atom within 0.03 Å of its measured place.", "Measured: volume 17.28 Å³/atom (diffraction).", "Measured: volume 17.39 Å³/atom (diffraction)."], "notes_on_the_results": {"notes": ["The lowest orders that were compared lie within 1 meV per magnetic atom of each other, so in this method the crystal would order only below about 10 K, if at all, unless other pairs of spins couple more strongly.", "Through its 6 F, Na shares a face with 1 Fe, and corners with 3 Fe. Through its 6 F, Fe1 shares corners with 6 Na. Through its 6 F, Fe2 shares faces with 2 Na. That count leaves out Cs.", "Another structure of this formula, a measured one (COD 1540079) in space group Fm-3m, is level with the crystal, and its volume is about 4% smaller.", "The relaxed crystal is itself among the listed phases, one from the Materials Project, and the Materials Project or the COD lists a sample in its space group.", "The magnetic order is undecided, since the lowest states are too close to rank with confidence. Its opposed Fe moments are equal, as in an antiferromagnet, and it counts as ferrimagnetic only because no symmetry relates their sites.", "Occupations of the d shells' natural orbitals, out of 1 for each spin, with U = 2.5 eV on Fe: Fe1, majority 0.99 × 5 and minority 0.20 × 2, 0.08 × 3; Fe2, majority 1.00 × 3, 0.99 × 2 and minority 0.21 × 2, 0.08 × 3.", "The band gap is direct, at Γ. Both edges of the gap belong to the spin of the negative moments."]}, "run_times": {"relaxation_and_ground_state": ["r²SCAN+U single point, 7 runs (spin-polarised): from 13 s (20 atoms, 32 k-points) to 75 s (40 atoms, 16 k-points, light settings) on 4 vCPUs, summing to 3.2 min.", "r²SCAN+U single point, 4 runs (spin-polarised): from 9 s (20 atoms, 108 k-points) to 34 s (40 atoms, 54 k-points) on 16 vCPUs (AMD EPYC), summing to 72 s.", "r²SCAN+U single point (80 atoms, 8 k-points, spin-polarised, light settings): 4 s on one H100 GPU.", "r²SCAN+U relaxation (20 atoms, 32 k-points, spin-polarised, 5 steps): 50 s on 4 vCPUs (Intel Xeon Platinum 8488C).", "r²SCAN+U single point (20 atoms, 32 k-points, light settings): 18 s on 4 vCPUs (AMD EPYC).", "r²SCAN+U single point with band energies (20 atoms, 108 k-points, bands at 40 k-points, spin-polarised): 23 s on 16 vCPUs (Intel Xeon).", "r²SCAN+U single point with band energies (20 atoms, 108 k-points, bands at 35 k-points, spin-polarised): 28 s on 4 vCPUs (Intel Xeon 6975P-C).", "Together these used 45 vCPU-minutes and 4 s of an H100."]}}